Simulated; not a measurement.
{"formula": "Rh2NiAl", "space_group": "P4/mmm", "property": "magnetic moments under pressure", "method": {"name": "r²SCAN, from cells of slightly less and more volume with the shape and atoms relaxed, at 0 K", "program": "dft", "known_error": "In our tests of r²SCAN on three strongly magnetic metals, the net moment's fall with pressure was within 12% of the measured one in two of them, but three times too small in YFe₂, and in 29 crystals whose d ln m/d ln V was 1 or more, another meta-GGA found no magnetic order in half, and typically differed by a factor of two in the rest."}, "notes": ["The remaining notes are on the crystal's structure and ground state.", "r²SCAN can give a metal moments that are too large, or that the real one lacks, and can choose the wrong order."], "values": {"log_moment_slope_with_log_volume": 1.47, "hydrostatic_bulk_modulus_GPa": 221}, "structure": {"cell": {"a": 4.143, "c": 2.977}, "sites": [["Rh", "2e", 0, 0.5, 0.5], ["Ni", "1a", 0, 0, 0], ["Al", "1c", 0.5, 0.5, 0]], "relaxed_in": "r²SCAN", "starting_structure": "a calculated one from the Open Quantum Materials Database"}, "ground_state": {"method": "r²SCAN", "program": "dft", "energy_above_hull_meV_per_atom": 24, "magnetic_order": "antiferromagnetic"}, "notes_on_the_results": {"notes": ["With 2% less and more volume (steps of 0.02 in ln V), and the shape and atoms relaxed, in the same magnetic order, the pressure changes by +4.62 and −4.21 GPa, which is a bulk modulus of 221 GPa. Each 1% of volume changes a by 0.34% and c by 0.31%.", "The integral of the spin density's size, which is 0.29 μB per atom, changes by −3.07% when squeezed and by +2.83% when stretched, so d ln m/d ln V is 1.47."]}, "run_times": {"this_property": ["r²SCAN relaxation in a fixed cell, 5 runs (8 atoms, 864 k-points, spin-polarised, 1 step): 7 to 16 s each on 16 vCPUs (AMD EPYC), summing to 66 s."]}}